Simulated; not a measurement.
{"formula": "C8H12N2O3", "space_group": "P2_1", "property": "refractive index and optical absorption", "method": {"name": "r²SCAN+rVV10 by independent particles, moved to HSE06's gap, without excitons, local fields, phonons or spin–orbit coupling", "program": "dft", "known_error": "In our tests on three crystals of molecules or rare-gas atoms the refractive index was 6 to 9% too high, partly because their relaxed cells are denser than the measured ones."}, "notes": ["Local fields, which are strong in a molecule or a molecular ion, would lower the index most along its bonds, and can halve the birefringence, though they hardly changed a carbonate's.", "The onsets rest on HSE06's gap, which is too narrow in such crystals, and leave out excitons, which lower a real edge and so take back much of that error, or reverse it. In our two tests, that gap lay 0.3 and 0.4 eV above the measured edge of absorption.", "Coordinates of k are in the reciprocal axes of the conventional cell.", "The remaining notes are on the crystal's structure and ground state.", "In a crystal of molecules, the gap in r²SCAN+rVV10 was typically 35 to 45% narrower than by G₀W₀ in our tests."], "structure": {"cell": {"a": 5.102, "b": 9.694, "c": 8.472, "beta": 106.63}, "sites": [["C", "2a", 0.0081, 0, 0.4529], ["C", "2a", 0.0689, 0.0732, 0.3069], ["C", "2a", 0.1112, 0.825, 0.2797], ["C", "2a", 0.1514, 0.8607, 0.4604], ["C", "2a", 0.2008, 0.9824, 0.0708], ["C", "2a", 0.2674, 0.8529, 0.9883], ["C", "2a", 0.322, 0.7271, 0.2491], ["C", "2a", 0.4562, 0.8849, 0.8842], ["H", "2a", 0.0894, 0.2765, 0.7731], ["H", "2a", 0.0624, 0.7846, 0.524], ["H", "2a", 0.1067, 0.6349, 0.7599], ["H", "2a", 0.0913, 0.0587, 0.5663], ["H", "2a", 0.0703, 0.8139, 0.9098], ["H", "2a", 0.2506, 0.1388, 0.3446], ["H", "2a", 0.3343, 0.5412, 0.501], ["H", "2a", 0.3696, 0.8707, 0.5222], ["H", "2a", 0.3632, 0.9595, 0.789], ["H", "2a", 0.3522, 0.4288, 0.0393], ["H", "2a", 0.4777, 0.18, 0.9197], ["H", "2a", 0.5037, 0.7911, 0.8269], ["O", "2a", 0.2161, 0.0993, 0.015], ["O", "2a", 0.2777, 0.4804, 0.5775], ["O", "2a", 0.4198, 0.6329, 0.3468], ["N", "2a", 0.1168, 0.9606, 0.2037], ["N", "2a", 0.391, 0.748, 0.1106]], "relaxed_in": "r²SCAN+rVV10", "starting_structure": "a measured one from the Crystallography Open Database"}, "values": {"refractive_index_at_long_wavelengths": 1.63, "electronic_permittivity": 2.67, "refractive_index_at_589_nm": 1.65, "refractive_index_at_589_nm_by_polarisation": {"at 31° from a": 1.57, "along b": 1.66, "at 14° from c": 1.72}, "birefringence_at_long_wavelengths": 0.139, "birefringence_at_589_nm": 0.15, "abbe_number": 54, "onset_of_direct_absorption_at_1_per_μm_eV": 6.17, "onset_above_band_gap_eV": 0.07, "onset_of_direct_absorption_at_10_per_μm_eV": 6.31, "direct_absorption_at_589_nm_per_μm": 0, "efficiency_of_an_ideal_solar_cell_0.5_μm_thick_by_direct_absorption_percent": 0.0}, "ground_state": {"method": "r²SCAN+rVV10", "program": "dft", "energy_above_hull_meV_per_atom": 151, "magnetic_order": "none"}, "notes_on_the_results": {"notes": ["Every transition is moved up by 1.16 eV, which makes the least direct gap 6.15 eV, as in HSE06. The band gap in HSE06 is 6.10 eV, and without phonons nothing is absorbed between the two.", "The transition across r²SCAN+rVV10's least direct gap, at the zone-boundary point k = (0, 0, 0.5), is weak: its Kane energy 2|p|²/m is 0.19 eV, as a mean over polarisations. The first transition at that point whose mean Kane energy is 1 eV or more lies 1.05 eV higher.", "Some polarisation reaches 1 per μm at 6.15 eV, and at 6.33 eV all of them do, a spread of 0.18 eV. The first polarisation lies along b and the last at 33° from a, 90° apart.", "Up to 13 eV, the mean ε₂, smoothed by 0.1 eV, has peaks of 1.9 at 6.5 eV, 1.4 at 7.3 eV, 1.6 at 9.4 eV and 1.8 at 10.6 eV.", "The remaining notes are on the crystal's structure and ground state.", "Its volume ends 7% smaller than in the measured structure from which it began. The calculation leaves out thermal and zero-point expansion."]}, "run_times": {"this_property": ["HSE06 single point with band energies (50 atoms, 12 k-points, bands at 7 k-points): 42 s on 16 vCPUs (Intel Xeon).", "r²SCAN+rVV10 single point with independent-particle optics (50 atoms, 48 k-points, 24-point k-mesh for the optics, 180 bands, k·p interpolation between the k-points): 20 s on 16 vCPUs (AMD EPYC).", "r²SCAN+rVV10 single point with independent-particle optics (50 atoms, 48 k-points, 1 k-point for the optics, 76 empty bands): 29 s on 16 vCPUs (Intel Xeon).", "Together these used 24 vCPU-minutes."]}}